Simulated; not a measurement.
{"subject": "A step of wet etching: the Si–O bond of Si(OH)₂–O in the ring Si(OH)₂O(SiH₂O), attacked in water by H₃PO₄ with H₃O⁺, with 3 further water molecules", "context": "The cluster is a free molecule that stands for one site of strained SiO₂, with no lattice to hold it. The etchant is met in hot phosphoric acid. Clusters and etchants are crossed systematically, so this needn't be a workable etch, and one step's rate isn't a film's etch rate.", "cluster_smiles": "O[Si:1]1(O)O[SiH2][O:2]1", "etchant_smiles": "[OH:3]P(O)(O)=O.[OH3+]", "numbered_atoms": "1 is the centre, 2 leaves it, and 3 or an atom like it attacks. Protons on N, O, S and halogens are free to move, so the names are of the starting forms.", "total_charge": 1, "method": {"search": "A learned potential (OrbMol-v2), with a correction for the solvent that we fitted to DFT, searched at random for the complexes, intermediates and saddles, with protons passing directly or by way of the other molecules. It kept only paths on which the named etchant breaks the named bond, though a water may bind the centre too, and which leave the cluster's other bonds whole. So an attack by another of the molecules, on another bond or on a capping group may be faster. Most of that search ran on a quicker network that we taught to copy the potential, which then refined the lowest. All structures are closed shells, so no path by way of radicals, or of the solid's own electrons and holes, was searched.", "structures_and_vibrations": "B3LYP-D4 in PySCF, in a C-PCM continuum of water with SMD's radii (but at least 2 Å for metals), then converged the lowest candidates, followed each saddle downhill to both its ends by relaxations in short steps, and gave the vibrations, by differences of its forces. Its basis is def2-SVP on H to F, and def2-TZVP on heavier atoms without the main groups' f functions, with diffuse functions on N, chalcogens and halogens. Every structure, vibration and energy here is from DFT or beyond. ", "energies": "Final energies are single points by PySCF, in the def2-TZVPD basis with density fitting, in SMD's continuum of water at 25 °C, with SMD18's radii for Br and I and at least 2 Å for each metal. Elements past Kr have def2's scalar-relativistic core potentials, and there is no other relativity, no spin–orbit coupling and no counterpoise correction. The second continuum is C-PCM, with 1.2 times the van der Waals radii (1.32 Å for H, and at least 2.4 Å for metals) and no surface tensions. The values in a vacuum are on the same structures. There most ions with two or more negative charges don't bind their last electrons, which only the basis holds in. CCSD(T) is a composite estimate of its basis limit in a vacuum, with ωB97M-V's solvation energy added: Hartree–Fock in quadruple zeta, MP2's correlation extrapolated from triple and quadruple zeta (both by PySCF), and Psi4's DLPNO-CCSD(T) less its local MP2 in triple zeta, with its normal cut-offs, but for a tight one on pairs and looser ones on triples. The bases are jun-cc-pV(n+d)Z for H, B to F and Al to Cl, cc-pwCVnZ for the d block, and aug-cc-pwCVnZ less its highest diffuse shell for the heavier p block, with core potentials from Cu on. The d block's outer cores and the heavier p block's d shells are correlated, and other cores are frozen. On 14 small reactions of ours, the local approximation was 0.014 eV (0.6% of their mean size) from canonical CCSD(T) on average, and at most 0.04 eV (3%), and bound every complex a little too weakly.", "charges_and_bond_orders": "Charges, Wiberg's bond orders (both in intrinsic atomic orbitals) and frontier levels are ωB97M-V's in SMD. Atoms are numbered by their lines in that point's own structure, and angles are in degrees.", "free_energies": "A free energy adds to each method's energy the zero-point and thermal terms of a rigid rotor and harmonic oscillator, with Grimme's free-rotor entropy for soft modes, at 1 mol/L. Each state is the lowest arrangement that was found for it, with no symmetry number or entropy of conformers, so values are for one bond. Changes of conformer and of hydrogen bonds, the moves of protons away from an intermediate's centre or within the reactants' and products' complexes, and a metal's uptake of water are all taken to be fast.", "barriers_and_rates": "The barrier is the largest rise in free energy along the path, from the separate reactants, their complex, or any intermediate that is reached before that rise's top. B3LYP-D4, with estimated thermal terms, judges which minima off the path are so reached. But where such a minimum seemed deep enough to raise the barrier, and its way in lay within about 30 kJ/mol of that top, ωB97M-V at 25 °C settles it for all methods. Every method's barrier is along the path that is lowest by ωB97M-V, which needn't be its own lowest. Rates are Eyring's, with no tunnelling or recrossing. The continuum is that of pure water at 25 °C at every temperature, which is a rough stand-in for a hot or concentrated bath, and its own entropy is counted in the energy. Bringing molecules together costs a gas's entropy here, so a barrier from the separate reactants probably grows too fast with temperature, by roughly 15 kJ/mol in 100 K, and these rates give no reliable activation energy."}, "known_errors": "These calculations missed their check against measurements, in every method. On 31 measured rates of molecules in water, ωB97M-V's barriers are 13 kJ/mol (17%) off on average, which is over a hundredfold in rate. It orders 49 of 53 clearly different pairs of molecules' rates rightly, but its differences are about as far off as the measured ones are large. Against 19 etch rates of Si, Ge and their compounds, each taken as one site's barrier, it's 27 kJ/mol (30%) off, and orders only 16 of 21 clear pairs rightly, so it doesn't predict selectivities. Its 22 activation energies are 30 kJ/mol (51%) too low on average. No molecule tested an oxidation, fluoride's attack on Si, or any bond of Si or Ge but Si–O, and nothing tested HfO₂, ZrO₂, a low-k film or any III–V compound but AlN. For Si–O bonds, ωB97M-V's barriers are 13 kJ/mol (19%) too high on average for four methylsiloxanes with H₃O⁺ and OH⁻, but 30 (30%) too low against six etch rates of silica. In our own tests, three new searches in place of the one, with an earlier and less thorough way of following them up, moved 102 barriers by 4 kJ/mol (6%) on average, 13 of them by over 10, and by at most 26. Converging and vibrating the structures again in a triple-zeta basis on every atom moved 21 smaller cases' barriers by 1.2 kJ/mol (1.4%) on average, and by at most 4. The forces leave out the grid's response. Adding it, on a finer grid, moved 34 structures' free energies by 0.3 kJ/mol on average (0.4% of a typical barrier), and by at most 3.", "separate_reactants": {"about": "The zero of every level is the cluster alone at 1 mol/L, and the etchant together with its waters at 1 mol/L, each in the continuum. That leaves out the coming together of H₃PO₄ and H₃O⁺ from a dilute bath, whose free energy is +10 kJ/mol by ωB97M-V at 1 mol/L, from three waters round each. The etchant's waters are arranged as in a further search, for forms with fewer hydrogen bonds, whose softer vibrations lower the free energy. ", "cluster": {"centre": "Si2", "centre's_charge": 1.96, "centre's_neighbours": [{"atoms": "Si2–O6", "group": "O(Si), which leaves", "length_ang": 1.675, "bond_order": 0.67, "charge": -1.05, "hydrogen_bonds_accepted": 0}, {"atoms": "Si2–O1", "group": "OH", "length_ang": 1.617, "bond_order": 0.8, "charge": -0.89, "hydrogen_bonds_accepted": 0, "angle_from_the_leaving_atom": 117}, {"atoms": "Si2–O3", "group": "OH", "length_ang": 1.615, "bond_order": 0.79, "charge": -0.9, "hydrogen_bonds_accepted": 0, "angle_from_the_leaving_atom": 112}, {"atoms": "Si2–O4", "group": "O(Si)", "length_ang": 1.676, "bond_order": 0.67, "charge": -1.05, "hydrogen_bonds_accepted": 0, "angle_from_the_leaving_atom": 89}], "highest_filled_eV": -11.445, "lowest_empty_eV": 0.662}, "etchant_with_its_waters": {"molecules": "H₄PO₄⁺ + 4 H₂O", "highest_filled_eV": -12.009, "imaginary_modes_counted_as_real_per_cm": ["22i"]}}, "mechanism": "associative: the centre takes a new group, and the bond breaks afterwards", "lowest_path_found": [{"point": "the reactants' complex", "molecules": "Si₂H₄O₄ + H₃PO₄ + H₃O⁺ + 3 H₂O", "free_energy_at_25_C_kJ_per_mol": {"ωB97M-V": 33.2, "PBE0-D3(BJ)": 23.7, "r²SCAN-D4": 26.5, "LC-ωPBE-D3(BJ)": 35.5, "ωB97M-V in C-PCM": 38.4}, "energy_without_thermal_terms_by_ωB97M-V_kJ_per_mol": -59.6, "centre": "Si2", "centre's_charge": 1.94, "centre's_neighbours": [{"atoms": "Si2–O6", "group": "O(Si), which leaves", "length_ang": 1.663, "bond_order": 0.7, "charge": -1.04, "hydrogen_bonds_accepted": 0}, {"atoms": "Si2–O1", "group": "OH", "length_ang": 1.632, "bond_order": 0.75, "charge": -0.86, "hydrogen_bonds_accepted": 1, "angle_from_the_leaving_atom": 117}, {"atoms": "Si2–O3", "group": "OH", "length_ang": 1.603, "bond_order": 0.83, "charge": -0.91, "hydrogen_bonds_accepted": 0, "angle_from_the_leaving_atom": 114}, {"atoms": "Si2–O4", "group": "O(Si)", "length_ang": 1.685, "bond_order": 0.64, "charge": -1.02, "hydrogen_bonds_accepted": 1, "angle_from_the_leaving_atom": 89}]}, {"point": "saddle 1", "what": "Between the two ends of its descents, Si2–O10 forms.", "unstable_mode_per_cm": "66i", "that_mode_mostly_changes": ["Si2–O10"], "free_energy_at_25_C_kJ_per_mol": {"ωB97M-V": 38.8, "PBE0-D3(BJ)": 34.4, "r²SCAN-D4": 34.5, "LC-ωPBE-D3(BJ)": 42.7, "ωB97M-V in C-PCM": 44.9}, "energy_without_thermal_terms_by_ωB97M-V_kJ_per_mol": -55.3, "centre": "Si2", "centre's_charge": 1.92, "centre's_neighbours": [{"atoms": "Si2–O6", "group": "O(Si), which leaves", "length_ang": 1.687, "bond_order": 0.65, "charge": -1.01, "hydrogen_bonds_accepted": 1}, {"atoms": "Si2–O1", "group": "OH", "length_ang": 1.641, "bond_order": 0.73, "charge": -0.86, "hydrogen_bonds_accepted": 1, "angle_from_the_leaving_atom": 117}, {"atoms": "Si2–O3", "group": "OH", "length_ang": 1.618, "bond_order": 0.8, "charge": -0.89, "hydrogen_bonds_accepted": 0, "angle_from_the_leaving_atom": 120}, {"atoms": "Si2–O4", "group": "O(Si)", "length_ang": 1.691, "bond_order": 0.65, "charge": -1.05, "hydrogen_bonds_accepted": 0, "angle_from_the_leaving_atom": 87}, {"atoms": "Si2–O10", "group": "O(P)", "length_ang": 2.517, "bond_order": 0.13, "charge": -0.99, "hydrogen_bonds_accepted": 1, "angle_from_the_leaving_atom": 81}]}, {"point": "intermediate 1", "what": "an adduct", "molecules": "Si₂H₇PO₈ + H₃O⁺ + 3 H₂O", "free_energy_at_25_C_kJ_per_mol": {"ωB97M-V": 15.0, "PBE0-D3(BJ)": 10.0, "r²SCAN-D4": 8.4, "LC-ωPBE-D3(BJ)": 15.0, "ωB97M-V in C-PCM": 20.7}, "energy_without_thermal_terms_by_ωB97M-V_kJ_per_mol": -85.3, "centre": "Si2", "centre's_charge": 1.86, "centre's_neighbours": [{"atoms": "Si2–O6", "group": "O(Si), which leaves", "length_ang": 1.719, "bond_order": 0.62, "charge": -1.01, "hydrogen_bonds_accepted": 1}, {"atoms": "Si2–O1", "group": "OH", "length_ang": 1.676, "bond_order": 0.69, "charge": -0.86, "hydrogen_bonds_accepted": 1, "angle_from_the_leaving_atom": 121}, {"atoms": "Si2–O3", "group": "OH", "length_ang": 1.666, "bond_order": 0.7, "charge": -0.87, "hydrogen_bonds_accepted": 1, "angle_from_the_leaving_atom": 120}, {"atoms": "Si2–O4", "group": "O(Si)", "length_ang": 1.796, "bond_order": 0.54, "charge": -1.07, "hydrogen_bonds_accepted": 0, "angle_from_the_leaving_atom": 83}, {"atoms": "Si2–O10", "group": "O(P)", "length_ang": 1.805, "bond_order": 0.47, "charge": -0.96, "hydrogen_bonds_accepted": 0, "angle_from_the_leaving_atom": 90}]}, {"point": "saddle 2", "what": "Between the two ends of its descents, Si2–O6 breaks and H26 moves from O13 to O6.", "unstable_mode_per_cm": "433i", "that_mode_mostly_changes": ["O13–H26", "O6–H26"], "free_energy_at_25_C_kJ_per_mol": {"ωB97M-V": 16.8, "PBE0-D3(BJ)": 7.8, "r²SCAN-D4": 6.0, "LC-ωPBE-D3(BJ)": 11.6, "ωB97M-V in C-PCM": 20.5}, "energy_without_thermal_terms_by_ωB97M-V_kJ_per_mol": -62.5, "centre": "Si2", "centre's_charge": 1.89, "centre's_neighbours": [{"atoms": "Si2–O6", "group": "OH(Si), which leaves", "length_ang": 1.924, "bond_order": 0.39, "charge": -0.92, "hydrogen_bonds_accepted": 0}, {"atoms": "Si2–O1", "group": "OH", "length_ang": 1.659, "bond_order": 0.71, "charge": -0.87, "hydrogen_bonds_accepted": 1, "angle_from_the_leaving_atom": 91}, {"atoms": "Si2–O3", "group": "OH", "length_ang": 1.653, "bond_order": 0.72, "charge": -0.87, "hydrogen_bonds_accepted": 1, "angle_from_the_leaving_atom": 90}, {"atoms": "Si2–O4", "group": "O(Si)", "length_ang": 1.711, "bond_order": 0.62, "charge": -0.99, "hydrogen_bonds_accepted": 1, "angle_from_the_leaving_atom": 78}, {"atoms": "Si2–O7", "group": "O(P)", "length_ang": 1.739, "bond_order": 0.55, "charge": -0.97, "hydrogen_bonds_accepted": 0, "angle_from_the_leaving_atom": 172}], "other_changing_bonds": [{"atoms": "O6–H26", "length_ang": 1.179, "bond_order": 0.44}, {"atoms": "O13–H26", "length_ang": 1.23, "bond_order": 0.39}]}, {"point": "the products' complex", "molecules": "Si₂H₇PO₈ + H₃O⁺ + 3 H₂O", "free_energy_at_25_C_kJ_per_mol": {"ωB97M-V": -62.8, "PBE0-D3(BJ)": -70.4, "r²SCAN-D4": -70.5, "LC-ωPBE-D3(BJ)": -62.7, "ωB97M-V in C-PCM": -55.8}, "energy_without_thermal_terms_by_ωB97M-V_kJ_per_mol": -150.7, "centre": "Si2", "centre's_charge": 1.98, "centre's_neighbours": [{"atoms": "Si2–O6", "group": "OH(Si), which leaves", "length_ang": 3.758, "bond_order": 0, "charge": -0.93, "hydrogen_bonds_accepted": 0}, {"atoms": "Si2–O1", "group": "OH", "length_ang": 1.626, "bond_order": 0.76, "charge": -0.88, "hydrogen_bonds_accepted": 1}, {"atoms": "Si2–O3", "group": "OH", "length_ang": 1.639, "bond_order": 0.73, "charge": -0.87, "hydrogen_bonds_accepted": 1}, {"atoms": "Si2–O4", "group": "O(Si)", "length_ang": 1.607, "bond_order": 0.76, "charge": -1.02, "hydrogen_bonds_accepted": 0}, {"atoms": "Si2–O11", "group": "O(P)", "length_ang": 1.631, "bond_order": 0.68, "charge": -0.97, "hydrogen_bonds_accepted": 0}]}], "barrier": {"at_25_C_kJ_per_mol": {"ωB97M-V": 38.8, "PBE0-D3(BJ)": 34.4, "r²SCAN-D4": 34.5, "LC-ωPBE-D3(BJ)": 42.7, "ωB97M-V in C-PCM": 44.9}, "range_over_the_methods_kJ_per_mol": 10.5, "that_range_as_percent_of_ωB97M-V's_barrier": 27, "by_ωB97M-V_it_runs": "from the separate reactants to saddle 1", "its_parts_by_ωB97M-V_kJ_per_mol": {"energy_in_a_vacuum": -53.5, "the_continuum": -1.8, "zero_point_energy": 24.5, "thermal_enthalpy": -10.1, "minus_T_times_entropy": 79.7}, "the_same_rise_by_the_structures'_B3LYP-D4_kJ_per_mol": 23.2}, "rates": [{"celsius": 25, "barrier_by_ωB97M-V_kJ_per_mol": 38.8, "log10_of_the_rate_per_second_with_1_mol_per_L_of_etchant_with_its_parts_together": {"ωB97M-V": 6.0, "PBE0-D3(BJ)": 6.8, "r²SCAN-D4": 6.7, "LC-ωPBE-D3(BJ)": 5.3, "ωB97M-V in C-PCM": 4.9}}, {"celsius": 80, "barrier_by_ωB97M-V_kJ_per_mol": 52.5, "log10_of_the_rate_per_second_with_1_mol_per_L_of_etchant_with_its_parts_together": {"ωB97M-V": 5.1, "PBE0-D3(BJ)": 5.8, "r²SCAN-D4": 5.7, "LC-ωPBE-D3(BJ)": 4.5, "ωB97M-V in C-PCM": 4.2}}, {"celsius": 160, "barrier_by_ωB97M-V_kJ_per_mol": 72.3, "log10_of_the_rate_per_second_with_1_mol_per_L_of_etchant_with_its_parts_together": {"ωB97M-V": 4.2, "PBE0-D3(BJ)": 4.8, "r²SCAN-D4": 4.8, "LC-ωPBE-D3(BJ)": 3.8, "ωB97M-V in C-PCM": 3.5}}], "ways_into_side_wells": [{"from": "intermediate 1", "to": "an adduct", "point": "saddle 3", "what": "Between the two ends of its descents, H25 moves from O12 to O1.", "unstable_mode_per_cm": "439i", "that_mode_mostly_changes": ["O12–H25", "O1–H25"], "free_energy_at_25_C_kJ_per_mol": {"ωB97M-V": 26.8, "PBE0-D3(BJ)": 20.9, "r²SCAN-D4": 17.1, "LC-ωPBE-D3(BJ)": 24.3, "ωB97M-V in C-PCM": 36.8}, "energy_without_thermal_terms_by_ωB97M-V_kJ_per_mol": -62.4, "centre": "Si2", "centre's_charge": 1.88, "centre's_neighbours": [{"atoms": "Si2–O6", "group": "O(Si), which leaves", "length_ang": 1.725, "bond_order": 0.62, "charge": -1.0, "hydrogen_bonds_accepted": 1}, {"atoms": "Si2–O1", "group": "OH₂", "length_ang": 1.719, "bond_order": 0.58, "charge": -0.75, "hydrogen_bonds_accepted": 0, "angle_from_the_leaving_atom": 122}, {"atoms": "Si2–O3", "group": "OH", "length_ang": 1.665, "bond_order": 0.71, "charge": -0.87, "hydrogen_bonds_accepted": 1, "angle_from_the_leaving_atom": 122}, {"atoms": "Si2–O4", "group": "O(Si)", "length_ang": 1.773, "bond_order": 0.56, "charge": -1.07, "hydrogen_bonds_accepted": 0, "angle_from_the_leaving_atom": 83}, {"atoms": "Si2–O9", "group": "O(P)", "length_ang": 1.736, "bond_order": 0.53, "charge": -0.98, "hydrogen_bonds_accepted": 0, "angle_from_the_leaving_atom": 90}], "other_changing_bonds": [{"atoms": "O1–H25", "length_ang": 1.192, "bond_order": 0.42}, {"atoms": "O12–H25", "length_ang": 1.227, "bond_order": 0.4}]}], "net_reaction": {"about": "That bond's reaction with the neutral reagent, between separate molecules in the continuum with no explicit water, each at 1 mol/L but for water, which is pure. Against eight measured equilibria, ωB97M-V's net reactions are 28 kJ/mol (109%) too favourable for the four in which HF replaces a borate's OH, and 6 (47%) off on average for the rest.", "smiles": "O=P(O)(O)O + O[Si]1(O)O[SiH2]O1 >> O=P(O)(O)O[Si](O)(O)O[SiH2]O", "free_energy_at_25_C_kJ_per_mol": {"ωB97M-V": -82.8, "PBE0-D3(BJ)": -84.9, "r²SCAN-D4": -86.8, "LC-ωPBE-D3(BJ)": -85.6, "CCSD(T)": -84.5, "ωB97M-V in C-PCM": -85.7}, "energy_without_thermal_terms_by_ωB97M-V_kJ_per_mol": -134.5}, "other_saddles_or_held_points": {"about": "These are the structures' own B3LYP-D4 energies, with no thermal terms, above the reactants' complex. None is on the paths above.", "list": [{"between": ["the products' complex", "an adduct"], "is_a_saddle": true, "energy_kJ_per_mol": -16.0, "changing_bonds_ang": ["O–H 1.04", "Si–O 1.91", "O–H 1.17", "O–H 1.24", "O–H 1.48"]}, {"between": ["intermediate 1", "an adduct"], "is_a_saddle": true, "energy_kJ_per_mol": -7.4, "changing_bonds_ang": ["O–H 1.19", "O–H 1.55", "O–H 1.02", "O–H 1.22"]}, {"between": ["the products' complex", "an adduct"], "is_a_saddle": true, "energy_kJ_per_mol": 0.4, "changing_bonds_ang": ["Si–O 1.96"]}]}, "starts_in_the_search": 8914, "series": ["Si(OH)₂ in a ring of O and SiH₂, in which what changes is the ring's size", "Si(OH)₂–O in the ring Si(OH)₂O(SiH₂O) with each etchant"], "structures_ang": {"the separate cluster": ["O -1.271 0.825 1.403", "Si -0.154 -0.084 0.666", "O 0.462 -1.103 1.757", "O 0.996 0.753 -0.220", "Si 0.536 -0.027 -1.648", "O -0.622 -0.862 -0.741", "H -1.728 1.535 0.924", "H 0.247 -1.018 2.699", "H -0.051 0.883 -2.644", "H 1.585 -0.902 -2.197"], "the reactants' complex": ["O -0.372 -1.780 2.610", "Si 0.661 -0.529 2.793", "O 1.892 -0.750 1.791", "O -0.112 0.966 2.700", "Si 0.358 1.357 4.281", "O 1.112 -0.159 4.350", "O -0.589 -2.512 -2.223", "P -0.461 -1.765 -0.860", "O -1.639 -0.743 -0.801", "O 0.869 -1.102 -0.633", "O -0.733 -2.928 0.157", "O 0.182 2.650 -1.705", "O 0.004 -0.840 -4.205", "O -1.310 1.564 0.320", "O 1.434 0.614 -2.487", "H -1.213 -1.791 3.097", "H 1.651 -0.940 0.843", "H -0.778 1.481 5.206", "H 1.308 2.478 4.342", "H -0.402 -1.938 -3.027", "H -1.486 0.151 -0.331", "H 1.320 -0.035 -1.713", "H 0.770 3.349 -1.376", "H -0.634 -2.648 1.105", "H -0.340 2.343 -0.921", "H -0.774 -0.417 -4.608", "H 0.502 -1.225 -4.946", "H -2.166 2.000 0.455", "H -0.907 1.472 1.217", "H 0.932 1.489 -2.196", "H 0.920 0.186 -3.235"], "saddle 1": ["O 1.211 -1.330 2.556", "Si 2.068 -0.878 1.231", "O 2.218 -2.039 0.113", "O 3.642 -0.506 1.726", "Si 3.505 1.093 1.242", "O 1.921 0.733 0.751", "O -2.113 0.538 0.936", "P -1.548 -0.918 0.900", "O -1.432 -1.478 2.358", "O -0.223 -0.982 0.193", "O -2.676 -1.798 0.277", "O -2.969 -1.239 -2.305", "O -0.432 2.143 -2.309", "O -0.449 -0.374 -2.318", "O -0.275 2.266 0.409", "H 1.556 -1.061 3.424", "H 1.389 -2.347 -0.287", "H 4.383 1.454 0.117", "H 3.551 2.061 2.349", "H -1.419 1.271 0.778", "H -0.473 -1.503 2.637", "H -0.250 -0.619 -1.352", "H -3.171 -2.008 -2.863", "H -3.649 -0.577 -2.516", "H -2.877 -1.601 -0.689", "H -0.352 2.343 -1.342", "H 0.360 2.521 -2.723", "H -1.399 -0.668 -2.454", "H -0.429 0.674 -2.365", "H -0.227 3.071 0.948", "H 0.560 1.759 0.580"], "intermediate 1": ["O 1.578 -2.082 1.644", "Si 1.768 -0.809 0.571", "O 2.031 -1.137 -1.040", "O 3.495 -0.534 0.979", "Si 3.238 1.019 1.459", "O 1.606 0.820 1.097", "O -1.907 -0.003 1.632", "P -1.276 -1.252 0.961", "O -0.972 -2.332 2.040", "O -0.002 -0.882 0.222", "O -2.327 -1.898 0.027", "O -3.470 -0.149 -1.525", "O 0.390 0.128 -2.815", "O -1.388 1.510 -1.695", "O -0.679 2.068 0.757", "H 2.362 -2.309 2.166", "H 2.965 -1.110 -1.298", "H 3.880 2.051 0.619", "H 3.471 1.280 2.894", "H -1.489 0.893 1.366", "H 0.026 -2.443 2.124", "H -2.198 0.923 -1.622", "H -3.733 -0.490 -2.397", "H -4.274 0.244 -1.144", "H -2.824 -1.259 -0.587", "H 0.959 0.662 -3.392", "H 1.002 -0.338 -2.190", "H -1.106 1.779 -0.760", "H -0.622 0.944 -2.135", "H -0.759 2.957 1.136", "H 0.256 1.746 0.909"], "saddle 2": ["O -1.054 1.241 -0.181", "Si 0.049 0.119 0.345", "O 1.491 -0.051 -0.445", "O -0.161 -0.629 1.869", "Si 0.578 0.490 2.875", "O 0.859 1.408 1.520", "O -0.731 -1.175 -0.517", "P -2.151 -1.600 -0.965", "O -2.958 -0.266 -1.217", "O -2.041 -2.338 -2.330", "O -2.828 -2.503 0.022", "O 3.377 1.899 -1.012", "O 2.235 3.276 0.882", "O -1.751 -2.627 2.249", "O -0.864 -1.034 -4.218", "H -1.021 2.128 0.206", "H 1.484 -0.702 -1.164", "H -0.360 1.098 3.833", "H 1.799 -0.028 3.514", "H -2.249 -2.637 1.303", "H -2.452 0.527 -0.888", "H -1.593 -1.812 -3.084", "H 2.839 3.541 1.596", "H 4.270 1.572 -0.821", "H 2.776 1.135 -0.848", "H 1.531 2.340 1.257", "H 2.801 2.857 0.156", "H -1.071 -1.870 2.178", "H -1.259 -3.461 2.351", "H -0.108 -0.543 -3.855", "H -1.436 -0.354 -4.612"], "the products' complex": ["O 1.921 -0.678 -2.443", "Si 0.816 -0.904 -1.271", "O -0.613 -1.490 -1.819", "O 1.405 -1.797 -0.072", "Si 1.205 -2.324 1.486", "O -0.331 -2.822 1.750", "O 0.185 2.665 0.613", "P -0.227 2.002 -0.741", "O 0.455 2.839 -1.850", "O -1.702 1.898 -0.937", "O 0.459 0.587 -0.712", "O -2.193 -0.818 1.843", "O -0.561 1.228 2.681", "O 2.677 2.021 -2.753", "O -2.753 -0.388 -0.612", "H 2.447 -1.412 -2.797", "H -0.674 -2.381 -2.200", "H 2.082 -3.493 1.663", "H 1.560 -1.194 2.373", "H -0.112 2.161 1.437", "H 1.394 2.545 -2.184", "H -2.424 0.581 -0.757", "H -1.675 -0.045 2.186", "H -1.046 -2.140 1.818", "H -2.938 -0.941 2.452", "H 0.226 0.790 3.048", "H -0.922 1.757 3.413", "H 3.435 2.236 -2.186", "H 2.587 1.043 -2.710", "H -2.594 -0.581 0.389", "H -2.087 -0.941 -1.109"], "saddle 3": ["O 2.187 -0.266 0.975", "Si 0.814 0.492 1.678", "O 0.885 2.151 1.798", "O 1.383 0.138 3.319", "Si 0.020 -0.690 3.745", "O -0.567 -0.405 2.192", "O 0.017 3.001 -0.576", "P -0.480 1.551 -0.937", "O 0.168 0.582 0.070", "O 0.208 1.262 -2.325", "O -1.965 1.406 -0.983", "O 2.661 -0.168 -1.394", "O -2.523 -0.676 0.498", "O -1.655 -2.370 -1.182", "O -0.837 -0.879 -3.412", "H 2.901 -0.581 1.554", "H 1.208 2.516 2.635", "H -0.798 -0.045 4.790", "H 0.224 -2.125 4.022", "H 0.403 3.014 0.342", "H -1.390 -1.875 -1.994", "H -0.194 0.470 -2.813", "H 3.490 0.312 -1.567", "H 1.947 0.345 -1.833", "H 2.445 -0.219 -0.187", "H -2.434 0.179 -0.043", "H -1.811 -0.615 1.223", "H -2.305 -3.028 -1.475", "H -2.210 -1.416 -0.161", "H -1.586 -0.687 -4.001", "H -0.205 -1.374 -3.960"]}, "run_times": ["search by a learned potential (OrbMol-v2) plus a model of solvation (31 atoms): 1,137 s on 32 vCPUs (Intel Xeon).", "convergence of saddles, with the descents to their ends, by B3LYP-D4 in C-PCM water, in PySCF, 6 runs (31 atoms): 511 to 1,734 s each on 16 vCPUs (AMD EPYC, Intel Xeon).", "relaxation of the lowest candidates by B3LYP-D4 in C-PCM water, in PySCF, 4 runs (31 atoms): 260 to 693 s each on 16 vCPUs (AMD EPYC, Intel Xeon).", "vibrations by B3LYP-D4 in C-PCM water, in PySCF, 7 runs (31 atoms): 737 to 1,190 s each on 32 vCPUs (AMD EPYC).", "def2-TZVPD single points in PySCF, in four functionals in SMD water, and in ωB97M-V also in C-PCM and a vacuum, 11 runs (31 atoms): 858 to 1,287 s each on 8 vCPUs (AMD EPYC, Intel Xeon).", "search by a learned potential (OrbMol-v2) plus a model of solvation, 2 runs (8 to 10 atoms): 161 to 257 s each on 4 vCPUs (AMD EPYC).", "relaxation of the lowest candidates by B3LYP-D4 in C-PCM water, in PySCF, 2 runs (8 to 10 atoms): 66 to 114 s each on 4 vCPUs (AMD EPYC).", "vibrations by B3LYP-D4 in C-PCM water, in PySCF, 2 runs (8 to 10 atoms): 79 to 116 s each on 4 vCPUs (AMD EPYC).", "search by a learned potential (OrbMol-v2) plus a model of solvation, 3 runs (18 to 21 atoms): 294 to 1,065 s each on 16 vCPUs (AMD EPYC, Intel Xeon).", "relaxation of the lowest candidates by B3LYP-D4 in C-PCM water, in PySCF, 3 runs (18 to 21 atoms): 169 to 338 s each on 8 vCPUs (AMD EPYC).", "vibrations by B3LYP-D4 in C-PCM water, in PySCF, 3 runs (18 to 21 atoms): 319 to 357 s each on 16 vCPUs (AMD EPYC, Intel Xeon).", "def2-TZVPD single points in PySCF, in four functionals in SMD water, and in ωB97M-V also in C-PCM and a vacuum, 5 runs (8 to 21 atoms): 97 to 501 s each on 4 vCPUs (AMD EPYC, Intel Xeon)."]}